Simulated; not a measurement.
{"formula": "Li2NiSi3", "space_group": "P6_3/mmc", "property": "relaxed structure and formation energy", "method": {"name": "r²SCAN", "program": "dft", "known_error": "On alloys and other crystals with few anions or none in our tests, it missed measured formation enthalpies by 0.05 eV per atom and volumes by 1.5% on average. Its competing phases and elements may have used any of our builds. Put on one zero, their energies agreed within 0.13 meV per atom in nine of ten, but about one magnetic run in fifty ended in another state."}, "notes": ["A learned potential took the relaxation's first steps, and DFT finished it. No distortion of lower symmetry was looked for, except any that an order of spins or orbitals brings, so the crystal may be unstable against one.", "The hull is built from a list of measured and predicted phases of these elements, in the same method. Most of those were relaxed by a learned potential and then loosely by DFT, which in a few left the potential's cell as it was.", "In our tests the cohesive energies of 22 transition metals missed by 0.4 eV per atom on average, and a compound carries its elements' errors in proportion.", "The states at the Fermi level are averaged over about 0.1 eV.", "The formation energy is relative to bcc Li, ferromagnetic fcc Ni and diamond Si.", "Our list of phases has no other structure of this formula, so none was compared."], "structure": {"cell": {"a": 4.964, "c": 7.435}, "sites": [["Li", "4f", "1/3", "2/3", 0.0639], ["Ni", "2a", 0, 0, 0], ["Si", "6h", 0.83, 0.66, 0.25]], "relaxed_in": "r²SCAN", "before_relaxation": {"source": "a guess, made by putting other elements into another crystal's structure, and relaxing or resizing it with learned potentials", "space_group": "P6_3/mmc", "cell": {"a": 4.961, "c": 7.443}, "sites": [["Li", "4f", "1/3", "2/3", 0.0635], ["Ni", "2a", 0, 0, 0], ["Si", "6h", 0.8301, 0.6602, 0.25]]}}, "values": {"formation_energy_eV_per_atom": -0.344, "energy_above_hull_meV_per_atom": 0, "cohesive_energy_eV_per_atom": 3.98, "band_gap_eV": 0.0, "states_at_fermi_level_per_eV_per_atom": 0.13, "unenhanced_sommerfeld_coefficient_mJ_per_K2_per_mol_of_atoms": 0.32, "density_g_per_cm3": 3.28, "volume_Å3_per_atom": 13.22, "magnetic_order": "none", "dimensions_of_bonding": 3, "is_polar": false, "nearest_neighbours_Å": {"Ni–Si": 2.36, "Li–Si": 2.72}, "neighbours": {"Li": "9 Si (3 at 2.72 and 6 at 2.84 Å), 4 Li (1 at 2.77 and 3 at 3.02 Å) and 3 Ni at 2.91 Å", "Ni": "6 Si at 2.36 Å and 6 Li at 2.91 Å", "Si": "2 Ni at 2.36 Å, 4 Si (2 at 2.43 and 2 at 2.53 Å) and 6 Li (2 at 2.72 and 4 at 2.84 Å) [icosahedron]"}, "shortest_distances_of_other_pairs_Å": {"Ni–Ni": 3.72}, "lowest_mixture_of_other_formulas": [{"formula": "LiNiSi2", "space_group": "Cmcm", "share_of_atoms": 0.667, "formation_energy_eV_per_atom": -0.396, "structure_is_from": "our own calculations"}, {"formula": "LiSi", "space_group": "I4_1/a", "share_of_atoms": 0.333, "formation_energy_eV_per_atom": -0.207, "structure_is_from": "the Materials Project"}], "energy_above_that_mixture_meV_per_atom": -11}, "notes_on_the_results": {"notes": ["The relaxed crystal is itself among the listed phases, one built by analogy with a form of Li₂PtSi₃.", "No lower state came from starting with parallel spins.", "Its electrons could fill whole bands, but these overlap the next by at least 0.87 eV."]}, "run_times": {"relaxation_and_ground_state": ["The learned potential PET-OMat, first guess at the structure, which DFT may not use (12 atoms): 10 s on 4 vCPUs (AMD EPYC).", "r²SCAN single point, 5 runs (12 atoms): from 8 s (245 k-points, light settings) to 19 s (700 k-points) on 4 vCPUs (Intel Xeon), summing to 70 s.", "r²SCAN relaxation (12 atoms, 320 k-points, 6 steps): 6 s on 16 vCPUs (Intel Xeon).", "r²SCAN single point with band energies (12 atoms, 384 k-points, bands at 129 k-points): 4 s on 16 vCPUs (AMD EPYC).", "Together these used 8.0 vCPU-minutes."]}}